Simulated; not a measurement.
{"formula": "In2GeS4", "space_group": "Pnma", "property": "point defect", "of": {"defect": "In on Ge's site"}, "method": {"name": "r²SCAN supercell at one k-point, searched from several starting structures in PBEsol, corrected for its size, and set against HSE06's band edges", "program": "VASP 6.6.1, with our DFT code for the band edges and the permittivity, and pydefect 0.10.1 for the correction"}, "notes": ["Charges from +1 to −1 were calculated, in a supercell of 84 atoms whose images lie 11.7 Å apart. There, at one mean-value k-point, away from Γ, VASP relaxed nine defect structures with PBEsol, and then, with r²SCAN, the best at each charge that the defect held. A relaxation stops, often at its first step in the second functional, once it is predicted to gain under 4 meV more in the first or 8 meV in the second, and that gain is counted. One that runs out of steps may have up to 50 meV left. The size correction (after Kumagai and Oba) uses a static permittivity of 13 to 21 by axis.", "Only the nearest neighbours are listed, so longer bonds may be left out."], "caution": "Some of these results are doubtful; see the notes after them.", "values": {"host_band_gap_eV": 1.29, "stable_charges": [1, 0, -1], "transition_levels": [{"charges": "+1/0", "above_valence_band_eV": 0.61, "below_conduction_band_eV": 0.68}, {"charges": "0/-1", "above_valence_band_eV": 0.97, "below_conduction_band_eV": 0.33}], "formation_energy_with_fermi_level_at_valence_band_top_eV": {"+1": 0.12, "0": 0.73, "-1": 1.69}, "formation_energy_with_fermi_level_in_mid_gap_eV": 0.73, "growth_for_these_energies": {"favours_the_defect": "most", "chemical_potentials_from_elements_at_0_K_eV": {"In": -1.01, "Ge": 0.0}, "in_equilibrium_with": ["the phases into which the crystal would decompose, in its place", "elemental Ge", "solid GeS₂ from the Materials Project", "solid In₂S₃ from the Materials Project"]}, "unpaired_electrons": {"+1": 0, "0": 1, "-1": 0}, "capture_of_a_carrier": {"charge_before": -1, "captures": "hole", "zero_phonon_line_eV": 0.97, "relaxation_energy_eV": 0.36, "mean_phonon_energy_meV": 22, "huang_rhys_factor": 16.4, "classical_barrier_to_nonradiative_capture_eV": 0.26, "emission_peak_if_radiative_eV": 0.61, "emission_width_at_300_K_eV": 0.33}}, "structure": {"cell": {"a": 12.707, "b": 3.891, "c": 12.839}, "sites": [["In", "4c", 0.0711, 0.25, 0.0955], ["In", "4c", 0.1247, 0.25, 0.6371], ["Ge", "4c", 0.3189, 0.25, 0.8662], ["S", "4c", 0.0889, 0.25, 0.4478], ["S", "4c", 0.265, 0.25, 0.1877], ["S", "4c", 0.3803, 0.25, 0.4741], ["S", "4c", 0.4673, 0.25, 0.7421]], "relaxed_in": "r²SCAN", "starting_structure": "a guess, made by putting other elements into another crystal's structure, and relaxing or resizing it with learned potentials"}, "ground_state": {"method": "r²SCAN", "program": "our DFT code", "energy_above_hull_meV_per_atom": 43, "magnetic_order": "none"}, "notes_on_the_results": {"notes": ["Aligned by the mean electrostatic potential, HSE06's valence-band top lies 0.27 eV below r²SCAN's, and its conduction-band bottom 0.13 eV above r²SCAN's, whose gap is 0.90 eV with the supercell's settings. Unless it is said below, a deep level stays put while those edges move, so its depth changes by that edge's shift.", "At a charge of −1, it has 7 S at 2.88 to 3.18 Å, where Ge had 5 S at 2.47 to 3.19 Å, and lies 0.5 Å off the site. At a charge of 0, with one unpaired electron and 43% of the atoms' spin on one In, it has 7 S at 2.67 to 3.22 Å, where Ge had 5 S at 2.47 to 3.19 Å, and lies 0.3 Å off the site. At a charge of +1, it has 6 S at 2.57 to 3.13 Å, where Ge had 4 S at 2.47 to 3.19 Å, and lies 0.3 Å off the site.", "These energies put the crystal 43 meV per atom above its competing phases of other formulas, so it is taken as level with them, which narrows the chemical potentials' range or fixes them.", "At a charge of −1 the defect can capture a hole from the valence-band top, which frees 0.97 eV. The atoms then move, by 3.5 amu^½ Å in mass-weighted distance, and give 0.36 eV to phonons, so the emission peaks at 0.61 eV. Of that relaxation, 0.09 eV is the correction for the cell's size, mostly for the ions' polarisation beyond it. The motion and its forces are only those within the cell. By the forces that set off that motion, the phonons' mean energy is 22 meV, and so the Huang–Rhys factor is 16. That makes the band 0.21 eV wide at half its height in the cold, and 0.33 eV at 300 K. The two states' parabolas cross 0.26 eV up, which is the classical barrier to capture without light. Any error in HSE06's gap passes into these energies. Stiff modes rule the phonons' mean energy, so the Huang–Rhys factor is a lower bound. In our tests in GaN, this method's emission peaks were 0.15 to 0.9 eV too low.", "The remaining notes are on the crystal's structure and ground state.", "At its size, the gap in r²SCAN is typically 20 to 40% too narrow, by our tests, and can be under half the real one."], "on_the_method": {"known_error": "This sort of defect wasn't checked systematically, but donors' levels deeper than 0.1 eV were 0.4 eV from measured ones on average, and anion vacancies' 0.6 eV; formation energies were 0.5 eV off for Schottky and Frenkel pairs, nearly all in halides, and a like calculation of neutral oxygen vacancies was 0.8 eV off."}}, "run_times": {"this_property": ["Our DFT code, r²SCAN single point (28 atoms, 20 k-points): 21 s on 4 vCPUs (AMD EPYC).", "Our DFT code, HSE06 single point (28 atoms, 24 k-points): 3.4 min on 32 vCPUs (AMD EPYC).", "Our DFT code, r²SCAN single point with band energies (28 atoms, 32 k-points, bands at 4 k-points): 24 s on 4 vCPUs (AMD EPYC).", "Our DFT code, r²SCAN DFPT Γ-point phonons, permittivity and Born charges with their ground state (28 atoms, 40 k-points, 176-point k-mesh for the density and further k-points of its own for the field's response): 5.3 min on 16 vCPUs (AMD EPYC).", "pydefect, finite-size charge corrections, 9 runs: 2 to 4 s each on 4 vCPUs (Intel Xeon), summing to 25 s.", "Its runs, timed or not, include those on the perfect crystal, and any on an element, but not those behind its hull of competing phases."]}}